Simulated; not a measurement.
{"formula": "Ba2InPuO6", "space_group": "I4/m", "property": "relaxed structure and formation energy", "method": {"name": "r²SCAN+U (U = 1 eV on Pu)", "program": "dft", "known_error": "On 18 oxides and halides of Np and Pu in our tests, each left out of the fit of its elements' energies, it missed measured formation enthalpies by 0.04 eV per atom on average, but, partly against estimated enthalpies, it put some halides 0.05 to 0.27 too low."}, "notes": ["A learned potential took the relaxation's first steps, and DFT finished it. No distortion of lower symmetry was looked for, except any that an order of spins or orbitals brings, so the crystal may be unstable against one.", "The values with spin–orbit coupling rest on a further run, with no atom moved and the spins started along c. All the others leave it out.", "The hull is built from a list of measured and predicted phases of these elements, in the same method. Most of those were relaxed by a learned potential and then loosely by DFT, which in a few left the potential's cell as it was.", "The energies of the metals with a U, and of O₂, F₂ and Cl₂, each have a shift that is fitted to measured formation enthalpies.", "The density takes Pu's mass number as 244.", "A label such as O1 counts that element's sites, in the structure's order.", "The formation energy is relative to bcc Ba, tetragonal In, Pu's fitted energy and O₂'s fitted energy.", "Our list of phases has no other structure of this formula, so none was compared.", "The moments on plutonium are the spins alone, without the orbital moment, which opposes the spin and is usually as large or larger. The real moments on plutonium, and their order, may be quite different, or they may vanish.", "Plutonium has no stable isotope, so this crystal is radioactive.", "Its gap is called direct or indirect in the zone of the magnetic cell, which is twice as large as the crystal's primitive cell and folds its bands.", "The formation energy isn't corrected for spin–orbit coupling.", "In our tests on NpO₂ and PuO₂, the gap in r²SCAN+U was 0.9 to 1.4 eV too narrow (against the measured gaps in McCleskey et al., J. Appl. Phys. 113, 013515, 2013).", "r²SCAN+U can choose the wrong magnetic order, or give one to a crystal that really has none."], "caution": "Some of these results are doubtful; see the notes after them.", "structure": {"cell": {"a": 6.014, "c": 8.611}, "sites": [["Ba", "4d", 0, 0.5, 0.25], ["In", "2a", 0, 0, 0], ["Pu", "2b", 0, 0, 0.5], ["O", "4e", 0, 0, 0.2521], ["O", "8h", 0.2154, 0.2887, 0]], "relaxed_in": "r²SCAN+U (U = 1 eV on Pu)", "before_relaxation": {"source": "a calculated one from the Alexandria database", "space_group": "I4/m", "cell": {"a": 6.072, "c": 8.682}, "sites": [["Ba", "4d", 0, 0.5, 0.25], ["In", "2a", 0, 0, 0], ["Pu", "2b", 0, 0, 0.5], ["O", "4e", 0, 0, 0.2536], ["O", "8h", 0.217, 0.2898, 0]]}}, "values": {"formation_energy_eV_per_atom": -2.907, "energy_above_hull_meV_per_atom": 0, "band_gap_eV": 1.95, "gap_is_direct": true, "least_direct_gap_eV": 1.95, "density_g_per_cm3": 7.78, "volume_Å3_per_atom": 15.57, "magnetic_order": "antiferromagnetic", "kind_of_order_is_decided_in_this_method": true, "net_moment_μB_per_formula_unit": 0.0, "band_gap_with_spin_orbit_eV": 1.92, "dimensions_of_bonding": 3, "is_polar": false, "nearest_neighbours_Å": {"Pu–O": 2.13, "In–O": 2.17, "Ba–O": 2.82}, "neighbours": {"Ba": "12 O (4 at 2.82, 4 at 3.01 and 4 at 3.25 Å) [BaO₁₂ cuboctahedron]", "In": "6 O at 2.17 Å [InO₆ octahedron]", "Pu": "6 O at 2.13 Å [PuO₆ octahedron]", "O1": "1 Pu at 2.13 Å, 1 In at 2.17 Å and 4 Ba at 3.01 Å", "O2": "1 Pu at 2.13 Å, 1 In at 2.17 Å and 4 Ba (2 at 2.82 and 2 at 3.25 Å)"}, "shortest_distances_of_other_pairs_Å": {"Ba–In": 3.7, "Ba–Pu": 3.7}, "lowest_mixture_of_other_formulas": [{"formula": "Ba3InPu2O9", "space_group": "P3m1", "share_of_atoms": 0.5, "formation_energy_eV_per_atom": -3.045, "structure_is_from": "Alexandria"}, {"formula": "Ba2PuO5", "space_group": "C2/c", "share_of_atoms": 0.267, "formation_energy_eV_per_atom": -3.037, "structure_is_from": "Alexandria"}, {"formula": "BaIn2O4", "space_group": "P2_1/m", "share_of_atoms": 0.233, "formation_energy_eV_per_atom": -2.255, "structure_is_from": "OQMD"}], "energy_above_that_mixture_meV_per_atom": -48}, "notes_on_the_results": {"notes": ["Through its 12 O, Ba shares faces with 6 Ba, 4 In and 4 Pu, and corners with 12 Ba. Through its 6 O, In shares faces with 8 Ba, and corners with 6 Pu. Through its 6 O, Pu shares faces with 8 Ba, and corners with 6 In.", "The relaxed crystal is itself among the listed phases, one from Alexandria.", "Occupations of the f shells' natural orbitals, out of 1 for each spin, with U = 1 eV on Pu: Pu, majority 0.99 × 3, 0.31 × 2, 0.30, 0.01 and minority 0.21 × 2, 0.20, 0.08 × 3, 0.00. These 5f orbitals are found without spin–orbit coupling, which would mix them, so the real states are combinations of them.", "The electrons with a U may settle in several states, and this is the lowest that a search found in this cell."]}, "run_times": {"relaxation_and_ground_state": ["The learned potential PET-OMat, first guess at the structure, which DFT may not use (10 atoms): 7 s on 4 vCPUs (AMD EPYC).", "r²SCAN+U single point, 11 runs: from 9 s (10 atoms, 4×4×4 k-mesh, light settings) to 2.0 min (20 atoms, 32 k-points, spin-polarised, light settings) on 4 vCPUs (Intel Xeon), summing to 7.0 min.", "r²SCAN+U single point, 3 runs (spin-polarised): from 9 s (20 atoms, 32 k-points, light settings) to 59 s (20 atoms, 108 k-points) on 16 vCPUs, summing to 84 s.", "r²SCAN+U search for the lowest filling of the orbitals, 2 runs (spin-polarised, light settings): 34 s (20 atoms, 8 k-points) and 3.3 min (10 atoms, 16 k-points) on 4 vCPUs (Intel Xeon).", "r²SCAN+U relaxation (10 atoms, 4×4×4 k-mesh, spin-polarised, 6 steps): 2.3 min on 4 vCPUs (Intel Xeon).", "r²SCAN+U single point with band energies, 3 runs (20 atoms, spin-polarised): from 15 s (36 k-points, bands at 11 k-points) to 71 s (108 k-points, bands at 54 k-points) on 16 vCPUs, summing to 2.1 min.", "r²SCAN+U+SOC single point with band energies (20 atoms, 36 k-points, bands at 11 k-points): 83 s on 16 vCPUs (AMD EPYC).", "Together these used 2.2 vCPU-hours."]}}